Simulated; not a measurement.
{"molecule": "VOCl2", "what": "The cross section and rate for the ionisation of dichlorooxovanadium by electrons, with its polarisability, in the gas", "formula": "Cl2OV", "about": "Each species is calculated as one molecule in vacuum, in its lowest form found. Molecules are chosen to fill series, and some have never been made.", "series": ["The ions of MOCl2, in the gas", "The ions of V(O)X2, in the gas", "The ions of VOClₙ, in the gas"], "method": {"structure": "The lowest form found of the neutral, a doublet, from starts that the learned potential OrbMol-v2 proposed. It was relaxed in ωB97X-D3(BJ), in PySCF.", "cross_section": "The binary-encounter-Bethe (BEB) model of Kim and Rudd (Phys. Rev. A 50, 3954), a formula with no fitted constant, on the binding and kinetic energies of Hartree–Fock orbitals from PySCF 2.15.1. Those are in def2-TZVP. The highest level is moved to ωB97M-V's vertical ionisation energy, as is any that lies above that, and the others keep Hartree–Fock's energies, which are often too deep. The rates depend strongly on those levels, so they're rougher than the peak. It's the total over all the ions that a collision gives, but leaves out excitation followed by autoionisation. Orbitals of like energies are listed together. Atoms beyond Ne have that basis uncontracted, and SBKJC core potentials, after Huo and Kim (Chem. Phys. Lett. 319, 576). Ionisation from those cores is left out.", "on_G₀W₀'s_levels": "The same sum, on ωB97X-D3(BJ)'s orbitals in that basis, with their binding energies from PySCF's G₀W₀ (density-fitted, by analytic continuation), and with no level moved. Each estimates a band of the photoelectron spectrum, without spin–orbit coupling, though beyond about 20 eV a real band often breaks up into satellites. Levels that DFT puts deeper than 40 eV only keep DFT's energies, and are marked so. A level's make-up is Löwdin's, in the free atoms' orbitals. Each spin has levels of its own, which only roughly stand for the ion's multiplets.", "dipole_and_polarisability": "ωB97M-V without its VV10 term, in PySCF, with all electrons in x2c-TZVPPall and diffuse functions. The polarisability is the electronic part alone, from the dipole in small static fields."}, "checks_against_measurements": ["On 1 measured peak cross section of a transition metal's compound, BEB on Hartree–Fock's levels is off by 0.30 Å² (2.0%), but that is too few to judge. BEB on G₀W₀'s levels is off by 9.7%.", "The rates, and the cross sections away from the peak, aren't checked.", "On 23 measured first photoelectron bands of transition metals' compounds (mostly closed shells), G₀W₀ is off by a mean of 0.25 eV (2.6%) and at most 0.7 eV, which passes the limit of 5% that was set beforehand. Their deeper levels aren't checked.", "On 16 measured polarisabilities (of hydrides, halides, three metallocenes and OsO4), ωB97M-V is off by a mean of 0.31 Å³ (3.6%), which passes the limit of 6% that was set beforehand, as do its trends. It had no case like this one, so this counts as unchecked."], "doubts": ["Some of these results are doubtful; see the notes after them."], "vertical_ionisation_energy_eV": {"ωB97M-V": 10.49, "PBE0-D3(BJ)": 10.3, "r²SCAN-D4": 9.85, "B2GP-PLYP-D3(BJ)": 9.39, "CCSD(T)": 9.97}, "Hartree–Fock_orbitals_[binding_eV,kinetic_eV,electrons]": [[12.1, 40.0, 1, "moved to the ionisation energy"], [12.4, 24.9, 2], [12.9, 23.1, 4], [12.9, 26.7, 1], [13.7, 30.0, 2], [14.5, 27.1, 2], [15.9, 103.3, 1], [16.3, 58.6, 1], [16.6, 77.1, 1], [17.3, 120.2, 1], [17.6, 62.9, 1], [17.8, 77.2, 1], [19.3, 65.9, 1], [29.2, 15.9, 4], [33.7, 84.9, 1], [37.5, 89.9, 1], [55.4, 74.7, 1], [56.5, 74.2, 1], [58.0, 71.7, 1], [61.5, 74.4, 3], [89.6, 40.9, 1], [93.6, 41.0, 1], [562.1, 794.5, 2]], "BEB_cross_section_Å²": {"12 eV": 0.0788, "15 eV": 1.01, "20 eV": 3.35, "30 eV": 6.59, "50 eV": 9.34, "70 eV": 10.0, "100 eV": 9.88, "200 eV": 8.05, "500 eV": 4.85, "1000 eV": 2.98}, "its_peak": {"eV": 78, "Å²": 10.1}, "BEB_rate_coefficient_for_Maxwellian_electrons_m³_per_s": {"kT = 2 eV": {"value": 1.4e-16, "with_the_methods'_highest_and_lowest_ionisation_energies": [1.4e-16, 1.7e-16]}, "kT = 3 eV": {"value": 1.4e-15, "with_the_methods'_highest_and_lowest_ionisation_energies": [1.4e-15, 1.6e-15]}, "kT = 5 eV": {"value": 1.1e-14, "with_the_methods'_highest_and_lowest_ionisation_energies": [1.1e-14, 1.2e-14]}, "kT = 10 eV": {"value": 6.5e-14, "with_the_methods'_highest_and_lowest_ionisation_energies": [6.5e-14, 6.7e-14]}}, "on_G₀W₀'s_levels": {"G₀W₀_levels_[binding_eV,kinetic_eV,electrons,make-up]": [[10.8, 88.3, 1, "52% V 3d, 29% Cl 3p"], [12.1, 29.0, 2, "89% Cl 3p"], [12.5, 23.8, 2, "94% Cl 3p"], [12.6, 27.9, 3, "87% Cl 3p"], [12.6, 33.4, 1, "84% Cl 3p"], [13.1, 33.1, 2, "80% Cl 3p"], [13.9, 29.5, 1, "82% Cl 3p"], [14.1, 55.7, 1, "60% Cl 3p, 33% V 3d"], [14.2, 68.8, 2, "70% O 2p, 28% V 3d"], [14.5, 82.1, 2, "58% O 2p, 27% V 3d"], [14.6, 62.4, 2, "49% O 2p, 32% V 3d"], [25.0, 16.5, 4, "92% Cl 3s"], [29.2, 88.2, 2, "82% O 2s"], [50.7, 74.4, 2, "99% V 3p", "DFT's"], [52.3, 73.6, 4, "97% V 3p", "DFT's"], [79.3, 40.8, 2, "97% V 3s", "DFT's"], [524.8, 793.8, 2, "100% O 1s", "DFT's"]], "BEB_cross_section_Å²": {"12 eV": 0.0319, "15 eV": 1.23, "20 eV": 3.93, "30 eV": 7.49, "50 eV": 10.5, "70 eV": 11.2, "100 eV": 11.1, "200 eV": 9.01, "500 eV": 5.42, "1000 eV": 3.32}, "its_peak": {"eV": 78, "Å²": 11.3}, "BEB_rate_coefficient_for_Maxwellian_electrons_m³_per_s": {"kT = 2 eV": 1.6e-16, "kT = 3 eV": 1.7e-15, "kT = 5 eV": 1.3e-14, "kT = 10 eV": 7.4e-14}, "agreement": "Its first level, at 10.82 eV, is 3% above ωB97M-V's vertical ionisation energy. Its peak is 12% above that on Hartree–Fock's levels, and its rate at kT = 3 eV is 17% above theirs."}, "in_ωB97M-V": {"dipole_moment_D": 0.19, "mean_polarisability_Å³": 9.38}, "atoms_in_ωB97X-D3(BJ)_Å": "V 0.000 0.000 0.000; O 0.649 -0.909 -1.063; Cl 0.158 2.140 -0.275; Cl -0.968 -0.957 1.681", "notes_on_the_results": {"doubts": ["Hartree–Fock settled in another electronic state than DFT's, so the sum on its levels is rougher than usual.", "ωB97M-V is 0.52 eV from CCSD(T) for the vertical ionisation energy, so the main value is unsure.", "CCSD(T) is unsure, since its triples move it by 0.98 eV for the vertical ionisation energy."]}, "run_times": ["ωB97X-D3(BJ) relaxations of a neutral species, with its vibrations, and its single points in four functionals and with spin–orbit coupling, and its ions at that structure, its Hartree–Fock orbitals and its dipole in small fields, in PySCF (4 atoms): 564 s on 4 vCPUs (AMD EPYC).", "ωB97X-D3(BJ) single points of a neutral and its cation, with the neutral's Hartree–Fock orbitals and G0W0 levels, in PySCF (4 atoms): 90 s on 4 vCPUs (AMD EPYC)."]}